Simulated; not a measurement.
{"formula": "LuNbO4", "space_group": "P2/c", "property": "Seebeck coefficient against doping and temperature", "of": {"carriers": "electrons"}, "method": {"name": "Boltzmann equation at a constant relaxation time, on HSE06's bands with spin–orbit coupling, as our own script fitted them to its levels and r²SCAN's", "program": "The DFT code and BoltzTraP2 26.3.1", "known_error": "In our only tests with gaps over 1 eV in r²SCAN, on three oxides and TiCoSb, whose gaps reach 2.2 eV, it fell short of all 14 measured coefficients, typically by a third."}, "notes": ["BoltzTraP2 interpolated the bands from 245 k-points that symmetry leaves distinct, and misses further points near the edges by about 1 meV.", "Each mass is that of one parabolic band with as many electrons and the same conductivity or Seebeck coefficient.", "The values without an axis are for grains of all orientations side by side. In so low a symmetry the axes are the conductivity's principal ones, which are found anew at each doping and temperature.", "While one sign of carrier conducts, the coefficient depends on how the relaxation time changes with energy, and not on its length. The second set of values has scattering in proportion to the density of states, which in doped crystals missed measurements by more, nearly always falling short, and sometimes had the wrong sign.", "Doping only moves the Fermi level in the static crystal's bands, which is crude at 10²¹ per cm³. Phonon drag and polarons are left out, and whether the crystal can be so doped or so heated isn't calculated.", "The remaining notes are on the crystal's structure and ground state.", "In a wide-gap oxide of Ti, V, Nb, Ta, Mo or W, the gap in r²SCAN is typically 0 to 15% below the measured edge of absorption, by our tests."], "caution": "Some of these results are doubtful; see the notes after them.", "structure": {"cell": {"a": 5.051, "b": 5.358, "c": 5.246, "beta": 95.29}, "sites": [["Lu", "2e", 0, 0.2409, 0.25], ["Nb", "2f", 0.5, 0.7088, 0.25], ["O", "4g", 0.2503, 0.0744, 0.5891], ["O", "4g", 0.2605, 0.4403, 0.9799]], "relaxed_in": "r²SCAN", "starting_structure": "a calculated one from the Materials Project"}, "values": {"net_doping_per_cm3": [1e+18, 1e+19, 1e+20, 1e+21], "seebeck_coefficient_microvolt_per_K": {"300 K": [-678, -480, -284, -108], "600 K": [-764, -566, -368, -179], "900 K": [-813, -614, -416, -223]}, "seebeck_coefficient_with_scattering_by_density_of_states_microvolt_per_K": {"300 K": [-625, -427, -232, -52], "600 K": [-706, -508, -310, -121], "900 K": [-760, -561, -364, -172]}, "seebeck_coefficient_by_axis_microvolt_per_K": {"best conducting": {"300 K": [-676, -478, -282, -110], "600 K": [-766, -568, -371, -182], "900 K": [-810, -611, -413, -218]}, "second": {"300 K": [-680, -482, -285, -105], "600 K": [-767, -568, -371, -184], "900 K": [-829, -631, -434, -243]}, "third": {"300 K": [-681, -483, -287, -108], "600 K": [-755, -557, -359, -166], "900 K": [-797, -599, -401, -205]}}, "conductivity_over_relaxation_time_1e18_per_ohm_m_s": {"300 K": [0.01, 0.1, 1.0, 8.8], "600 K": [0.0074, 0.074, 0.73, 6.4], "900 K": [0.0055, 0.055, 0.54, 5.0]}, "conductivity_over_relaxation_time_by_axis_1e18_per_ohm_m_s": {"best conducting": {"300 K": [0.016, 0.16, 1.5, 13], "600 K": [0.011, 0.11, 1.1, 9.8], "900 K": [0.0083, 0.083, 0.82, 7.6]}, "second": {"300 K": [0.0085, 0.085, 0.84, 7.3], "600 K": [0.0061, 0.061, 0.6, 5.3], "900 K": [0.0047, 0.047, 0.47, 4.3]}, "third": {"300 K": [0.0069, 0.069, 0.69, 6.0], "600 K": [0.0049, 0.049, 0.48, 4.2], "900 K": [0.0034, 0.034, 0.34, 3.0]}}, "fermi_level_above_the_conduction_band_bottom_eV": {"300 K": [-0.14, -0.08, -0.02, 0.07], "600 K": [-0.35, -0.23, -0.11, 0.03], "900 K": [-0.58, -0.4, -0.22, -0.03]}, "conductivity_mass_in_electron_masses": {"300 K": [2.7, 2.7, 2.8, 3.2], "600 K": [3.8, 3.8, 3.9, 4.4], "900 K": [5.2, 5.2, 5.2, 5.7]}, "seebeck_mass_in_electron_masses": {"300 K": [4.2, 4.2, 4.2, 4.0], "600 K": [4.1, 4.1, 4.1, 4.0], "900 K": [3.9, 3.9, 3.9, 3.9]}, "highest_power_factor_over_relaxation_time_1e10_W_per_m_K2_s": {"300 K": 12, "600 K": 21, "900 K": 25}, "doping_at_that_power_factor_per_cm3": {"300 K": 5e+20, "600 K": 1e+21, "900 K": 1e+21}, "seebeck_coefficient_at_that_power_factor_microvolt_per_K": {"300 K": -161, "600 K": -179, "900 K": -223}, "gap_of_these_bands_eV": 4.97}, "ground_state": {"method": "r²SCAN", "program": "dft", "energy_above_hull_meV_per_atom": 0, "magnetic_order": "none"}, "notes_on_the_results": {"notes": ["The bands are r²SCAN's, corrected by a fit to HSE06's own levels at 56 k-points. Near the edges the fit misses a point that is left out of it by about 13 meV, on average.", "The bands have a gap of 4.97 eV, against a gap of 3.81 eV in r²SCAN with spin–orbit coupling.", "Within 0.3 eV of their bottom, the conduction bands have minima at a point near k = (0.35, 0.5, 0.31) (2 valleys). Here k is in the reciprocal axes of the conventional cell. Near the valence band's top the fit misses one of HSE06's own levels by 37 meV. Valleys with a barrier of under 15 meV between them count as one.", "The highest power factor is sought among the dopings of 10¹⁷ to 10²¹ per cm³ that give the coefficient the carriers' own sign, and leave the Fermi level within 0.5 eV of the gap. At 600 and 900 K it is still rising at one of those limits."]}, "run_times": {"this_property": ["r²SCAN+SOC single point with band energies, 6 runs (12 atoms, 72 k-points): from 9 s (bands at 12 k-points) to 23 s (bands at 87 k-points) on 16 vCPUs (AMD EPYC), summing to 94 s.", "Gaussian-process model of a hybrid's correction to the bands, 4 runs: 2 to 4 s each on 4 vCPUs (Intel Xeon), summing to 10 s.", "HSE06+SOC single point with band energies, 3 runs (12 atoms, 36 k-points, light settings): from 41 s (bands at 12 k-points) to 60 s (bands at 18 k-points) on 16 vCPUs (AMD EPYC), summing to 2.6 min.", "BoltzTraP2, band interpolation and Boltzmann transport (12 atoms, 11 bands, 245 irreducible k-points): 9 s on 4 vCPUs (Intel Xeon).", "BoltzTraP2, band interpolation and search for valleys (12 atoms, 11 bands, 245 irreducible k-points): 5 s on 4 vCPUs (Intel Xeon).", "Together these used 69 vCPU-minutes."]}}